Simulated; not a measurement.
{"formula": "In12Sn2Bi7", "space_group": "P-6", "property": "Bader charges", "method": {"name": "r²SCAN+rVV10, with Bader's analysis of the density", "program": "our DFT code", "known_error": "In our tests on over 100 crystals, our DFT code's and VASP's mean charges of an element differed by 0.01 e in the median, and by about 0.3 e at most, in perchlorates, where our DFT code's match a calculation with all the electrons."}, "notes": ["Sites are numbered by element in the order of the structure's list, and are given only where an element's atoms differ by 0.05 e or more.", "A Bader charge is not an oxidation state: in a salt it's usually smaller, and in an alloy it also counts how the atoms share the space.", "Our own script averages the atoms' charges, and gives any maximum of the density on a bond between two like atoms of a non-metal or metalloid to those atoms.", "Electrons between the atoms, as in an electride, count as an atom's unless the density has a maximum there.", "The values leave out spin–orbit coupling."], "caution": "The crystal's structure or ground state is in some doubt; see the notes after the results.", "structure": {"cell": {"a": 14.575, "c": 3.291}, "sites": [["In", "3j", 0.1058, 0.4342, 0], ["In", "3j", 0.4351, 0.1327, 0], ["In", "3k", -0.0977, 0.729, 0.5], ["In", "3k", 0.6141, 0.0985, 0.5], ["Sn", "1a", 0, 0, 0], ["Sn", "1d", "1/3", "2/3", 0.5], ["Bi", "1e", "2/3", "1/3", 0], ["Bi", "3j", 0.1332, 0.6619, 0], ["Bi", "3k", 0.1401, -0.08, 0.5]], "relaxed_in": "r²SCAN+rVV10", "starting_structure": "a calculated one from the Alexandria database"}, "values": {"mean_charges_e": {"In": 0.09, "Sn": 0.14, "Bi": -0.2}, "charges_of_unlike_sites_e": {"In1": 0.13, "In2": 0.05, "In3": 0.06, "In4": 0.12, "Bi1": -0.28, "Bi2": -0.21, "Bi3": -0.16}, "mean_basin_volumes_Å3": {"In": 27.1, "Sn": 26.4, "Bi": 32.5}}, "ground_state": {"method": "r²SCAN+rVV10", "program": "our DFT code", "energy_above_hull_meV_per_atom": 104, "magnetic_order": "none"}, "notes_on_the_results": {"notes": ["The remaining notes are on the crystal's structure and ground state.", "The crystal's relaxation moved far from the starting structure.", "Started from a learned potential's guess instead, DFT relaxes the crystal into another form, with space group P-6 and 28.73 Å³ per atom, which is 12 meV per atom lower, and which the energy above the hull doesn't count."]}, "run_times": {"this_property": ["Our DFT code, r²SCAN+rVV10 single point with Bader charges (21 atoms, 240 k-points): 56 s on 16 vCPUs (Intel Xeon)."]}}